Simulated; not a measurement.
{"formula": "K2Pd(SCN)4", "space_group": "P2_1/c", "property": "orbital make-up of the electronic states", "method": {"name": "r²SCAN, with Löwdin's projections of the states", "program": "our DFT code", "known_error": "In our tests on 61 crystals, our DFT code and VASP agreed within 0.05 eV on a centre and 1 point on a share nine times in ten, but another choice of orbitals often changes a share by 10 to 60% of itself, and typically moves a centre by 0.1 eV, or by 0.3 for an early metal's d and 0.7 for a metal's p."}, "notes": ["Our DFT code projects the states on free atoms' orbitals, made orthogonal by Löwdin's method, and our own script averages over energy, so counts and shares are approximate.", "A shell's centre is the mean energy of the middle 80% of its filled states, over all its element's atoms, and its marks are the means around their 10% and 90% points. Its count includes its share of the bonds, so a formally empty shell has one too.", "What a shell has below the lowest energy that is counted, as in the 2s bands of N, O and F, is left out, so its count can be short.", "Energies are from the valence-band top, and states are counted down to −12 eV, or −17 for K 3p. A shell may have gaps between its marks, so its centre is a mean and needn't be a level. Weight in a distant band can pull a mark far out, and the centre too.", "The shares of the highest filled and the lowest empty state are means over any states that are degenerate with them. Those within 0.3 eV can differ, since a flatter band nearby can outweigh that state.", "The rest of the states lies in shells that aren't named, such as most elements' outer s, or in no orbital, as between the atoms. Most metals' empty p shells aren't projected on, so their neighbours' counts and shares take in part of that weight.", "The remaining notes are on the crystal's structure and ground state.", "The gap in r²SCAN is typically 20 to 30% too narrow, by our tests."], "structure": {"cell": {"a": 4.273, "b": 12.986, "c": 11.125, "beta": 98.12}, "sites": [["K", "4e", 0.2802, 0.1426, 0.47], ["Pd", "2a", 0, 0, 0], ["C", "4e", 0.0332, 0.5746, 0.7763], ["C", "4e", 0.2297, 0.655, 0.2951], ["N", "4e", 0.1913, 0.5648, 0.8706], ["N", "4e", 0.2947, 0.6544, 0.1966], ["S", "4e", 0.1383, 0.6627, 0.4346], ["S", "4e", 0.2154, 0.0933, 0.8496]], "relaxed_in": "r²SCAN", "starting_structure": "a measured one from the Crystallography Open Database"}, "values": {"filled_shells": {"K 3p": {"electrons_per_atom": 6.0, "centre_eV": -12.26, "lower_mark_eV": -12.3, "upper_mark_eV": -12.2}, "Pd 4d": {"electrons_per_atom": 9.0, "centre_eV": -1.87, "lower_mark_eV": -4.7, "upper_mark_eV": -0.3}, "C 2p": {"electrons_per_atom": 2.1, "centre_eV": -4.15, "lower_mark_eV": -5.5, "upper_mark_eV": -2.9}, "N 2p": {"electrons_per_atom": 3.6, "centre_eV": -3.4, "lower_mark_eV": -4.6, "upper_mark_eV": -0.9}, "S 3p": {"electrons_per_atom": 4.2, "centre_eV": -2.82, "lower_mark_eV": -7.0, "upper_mark_eV": -0.3}}, "shares_within_0.3_eV_of_the_valence_band_top_percent": {"S 3p": 53, "Pd 4d": 28, "N 2p": 17, "the rest": 2}, "shares_within_0.3_eV_of_the_conduction_band_bottom_percent": {"S 3p": 38, "Pd 4d": 32, "N 2p": 17, "C 2p": 5, "the rest": 8}, "shares_of_the_highest_filled_state_percent": {"S 3p": 51, "Pd 4d": 31, "N 2p": 16, "the rest": 1}, "shares_of_the_lowest_empty_state_percent": {"S 3p": 37, "Pd 4d": 32, "N 2p": 18, "C 2p": 5, "the rest": 8}}, "ground_state": {"method": "r²SCAN", "program": "our DFT code", "energy_above_hull_meV_per_atom": 201, "magnetic_order": "none"}, "notes_on_the_results": {"notes": ["The highest energy at which K 3p holds most of the states is −12.14 eV, and the next band begins 4.40 eV above that."]}, "run_times": {"this_property": ["Our DFT code, r²SCAN single point with density of states (30 atoms, 54 k-points, 325-point k-mesh for the density of states): 67 s on 16 vCPUs (AMD EPYC)."]}}